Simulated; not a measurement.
{"material": "amorphous SiO₂/largely crystalline HfO₂ with an oxide layer of 75% Al and 25% Hg", "family": "dipole layers between amorphous silica and largely crystalline hafnia", "design": {"dopant": "Al", "codopant": "Hg", "share": 25}, "added_cations_1e14_per_cm2": {"Al": 5.44, "Hg": 1.81}, "method": "Learned potentials made this structure. NEP89 quenched the two films, and PET-MAD relaxed them, and then, with every mass set to 25 u, melted the middle of the stack at 5000 K, held it at 3200 K for 4.5 ps, cooled it to 1400 K in 9 ps and then to 100 K, and relaxed it. r²SCAN at 500 eV (PAW, Γ point, dipole correction) then relaxed it for up to 12 steps, towards 0.12 eV/Å. Atoms tagged 0 stayed where the potentials put them, and those tagged 2 moved as one body. The undoped stacks' and crystalline oxides' values were calculated beforehand in the DFT code, with the same PAW files. A threshold shift is the vacuum step of a blank, which is the same stack with a layer of HfO₂, less this stack's.", "check_against_measurements": "This method missed its check: for six elements, differences between mean shifts were 0.32 V off, where 0.25 was allowed and predicting no change gives 0.44. That supports a large change's direction, and not its size. The other quantities are unchecked. Measured with Al alone, in other stacks: +40 mV for each 10¹⁴/cm² (Suarez-Segovia et al., IEEE Electron Device Letters), and +0.12 V for 0.56 nm of its oxide (Zheng et al., IEEE Transactions on Electron Devices, 2022). No measured shift was compared for Hg.", "limits": "There is no silicon channel, gate metal or fixed charge, and the layer was put at the interface by hand. The potentials have no explicit long-range electrostatics. PET-MAD's energies favour large dipoles more than r²SCAN's do, so it probably exaggerates differences between layers. The slab's free faces can set its gap. The melt's height is fixed by an assumed volume for each oxide, which the added thickness mostly repeats.", "note": "This is one small glass. Its step scatters from glass to glass by 0.6 to 1.2 V, depending on the layer, so only the mean of many is a prediction. A state's shares are as the DFT code divides it among the atoms, and another division would give other shares.", "zero_of_the_shifts": "The blank only adds HfO₂ to HfO₂, which should shift nothing, yet its vacuum step lies 0.26 ± 0.05 V from that of the stack with no layer, for an unknown cause. So the zero of these shifts is unsure by about that much, and those from the blank were mostly more negative than the measured ones.", "threshold_shift_of_all_cells_V": {"mean": -0.363, "standard_error": 0.088, "cells": 101, "mean_from_the_stack_with_no_layer": -0.082}, "left_out_of_the_mean_because": "the gap was under 0.2 eV", "r2SCAN": {"vacuum_step_hafnia_less_silica_eV": -1.421, "slab_gap_eV": 0.049, "highest_filled_state_shares": {"Si": 0.01, "O": 0.96, "Hf": 0.03, "Hg": 0.0, "Al": 0.0}, "lowest_empty_state_shares": {"Si": 0.01, "O": 0.96, "Hf": 0.02, "Hg": 0.0, "Al": 0.0}, "threshold_shift_V": -0.362, "largest_force_left_eV_per_angstrom": 0.724, "dopants": {"Al": {"effective_coordination_number": 3.75, "oxygen_bond_angstrom": 1.756, "share_of_its_oxygens_on_Si": 0.7, "share_of_its_oxygens_on_Hf": 0.25}, "Hg": {"effective_coordination_number": 1.44, "oxygen_bond_angstrom": 2.224, "share_of_its_oxygens_on_Si": 0.33, "share_of_its_oxygens_on_Hf": 0.67}}, "Si_O_Si_bridges": 40, "oxygens_on_one_Si": 16, "O_O_bonds": 0}, "structure_from_the_learned_potentials": {"cell_angstrom": [10.5, 10.5, 29.0], "elements": "Si Si Si O O Si O Si O O O O O Si O Si O Si O O O Si O O Si O O O O O Si Si Si O Si Si O Si O O O O Si O Si O O O O O Si Si O O O Si Si O O O Si O O Si O O O O O O O O O O Hf O Hf Hf Hf O O Hf O O O O O O Hf Hf O Hf Hf O O Hf Hf O O Hf Hf Hf O O O Hf O Hf O Hf Hf O O O O O Hf O O Hf O O O O O O O O O O Hf O O O O O Hf O O Hf O O O Hf O O Hg Al Al O O O O Al Al O Hg O Al O O Al O", "tags": "0111111110000101010111011111001000110011111001111100000000010000100101112111222211211221122121221212212121112212111211221111212112112221212222211111111111111111111", "positions_angstrom": [[6.223, 4.49, 6.729], [6.252, 4.314, 9.829], [8.508, 2.608, 10.806], [4.116, 8.199, 13.141], [0.0, 7.848, 11.059], [3.885, 7.326, 11.865], [1.105, 4.75, 9.553], [1.508, 7.636, 16.1], [4.734, 7.926, 10.609], [4.187, 0.811, 6.079], [7.568, 8.087, 6.18], [6.368, 3.982, 8.257], [7.666, 4.291, 5.981], [7.151, 7.036, 16.08], [9.73, 7.758, 7.662], [2.814, 0.858, 11.464], [4.166, 2.169, 8.273], [7.545, 9.123, 12.317], [9.373, 4.705, 7.916], [8.301, 2.158, 12.316], [3.311, 0.774, 13.007], [4.117, 1.855, 13.92], [4.89, 8.663, 6.534], [5.761, 1.485, 14.01], [9.636, 8.043, 14.3], [6.155, 5.868, 10.04], [7.263, 7.802, 11.357], [7.224, 10.264, 11.135], [3.679, 10.112, 8.372], [10.27, 10.38, 7.389], [7.484, 0.113, 9.569], [9.988, 9.17, 8.403], [6.169, 7.696, 6.989], [6.127, 0.39, 8.554], [6.21, 7.438, 10.167], [4.847, 4.277, 12.272], [9.416, 6.224, 5.632], [9.2, 7.764, 6.127], [10.009, 3.165, 10.386], [2.311, 7.448, 11.298], [8.387, 7.653, 15.249], [0.368, 8.587, 15.294], [1.299, 8.664, 10.599], [8.571, 9.499, 9.08], [10.389, 3.931, 8.928], [7.554, 5.446, 16.386], [8.235, 1.541, 9.624], [7.656, 3.911, 10.475], [4.186, 5.747, 12.142], [4.878, 9.658, 15.76], [9.216, 4.729, 6.286], [3.746, 9.859, 6.752], [6.428, 7.874, 8.613], [5.076, 3.48, 6.124], [2.205, 9.547, 6.212], [0.645, 10.102, 6.056], [0.906, 2.618, 6.386], [0.977, 9.071, 9.023], [0.717, 1.18, 5.584], [5.037, 3.692, 10.716], [3.995, 2.358, 6.653], [5.842, 6.102, 6.691], [2.51, 2.918, 6.261], [4.596, 0.791, 9.035], [4.207, 0.811, 10.583], [0.59, 2.769, 8.007], [10.373, 3.712, 5.71], [1.888, 10.038, 11.217], [10.183, 8.895, 5.361], [10.299, 6.804, 13.563], [8.998, 9.054, 13.114], [6.284, 4.167, 12.975], [9.675, 4.743, 21.817], [4.949, 4.215, 16.016], [7.986, 4.799, 18.441], [2.559, 0.684, 17.959], [0.926, 0.608, 22.11], [6.175, 8.516, 23.207], [2.671, 3.27, 23.209], [6.175, 9.99, 21.818], [7.712, 2.989, 15.024], [9.703, 2.3, 19.496], [6.174, 2.018, 21.624], [0.922, 0.857, 19.979], [7.789, 8.673, 19.686], [4.423, 1.973, 23.582], [0.924, 1.978, 23.582], [4.485, 3.293, 19.319], [6.221, 2.076, 19.422], [9.674, 3.272, 23.209], [2.676, 9.993, 21.824], [9.576, 7.566, 19.548], [6.171, 3.268, 23.209], [6.98, 7.98, 17.451], [0.924, 7.226, 23.583], [9.678, 8.52, 23.211], [4.292, 10.157, 17.705], [2.675, 2.02, 21.624], [7.705, 0.083, 16.016], [4.424, 0.606, 22.109], [4.422, 5.854, 22.103], [7.984, 10.011, 18.044], [6.178, 7.266, 21.62], [4.373, 6.378, 20.124], [7.92, 1.973, 23.58], [0.804, 10.029, 18.398], [5.997, 5.631, 18.384], [2.652, 2.229, 19.423], [7.925, 7.223, 23.576], [0.924, 5.859, 22.106], [6.14, 7.333, 19.427], [0.92, 4.42, 23.636], [9.706, 3.643, 17.924], [0.948, 3.369, 19.768], [0.949, 8.665, 19.848], [4.423, 4.414, 23.63], [0.882, 4.958, 18.141], [0.999, 6.124, 19.901], [9.68, 2.022, 21.626], [2.675, 8.518, 23.209], [4.428, 8.584, 18.883], [3.903, 3.262, 13.121], [1.99, 8.572, 17.466], [7.914, 0.825, 19.846], [7.923, 4.416, 23.632], [7.944, 3.367, 19.901], [9.677, 9.993, 21.822], [7.874, 6.158, 20.038], [4.374, 0.865, 19.942], [6.174, 4.74, 21.817], [2.686, 7.404, 19.468], [2.429, 3.504, 17.742], [4.426, 7.221, 23.576], [2.673, 7.27, 21.622], [9.685, 7.272, 21.623], [9.697, 0.841, 18.014], [7.923, 5.855, 22.105], [3.555, 1.782, 15.419], [2.671, 4.742, 21.821], [7.924, 0.604, 22.109], [4.426, 9.663, 23.634], [7.923, 9.665, 23.635], [0.927, 9.668, 23.639], [4.27, 4.609, 17.777], [6.525, 9.421, 13.51], [2.864, 6.002, 18.086], [1.476, 1.88, 15.524], [6.331, 10.405, 14.919], [4.441, 8.071, 14.836], [9.559, 6.094, 18.256], [5.77, 7.054, 15.289], [6.043, 0.489, 18.036], [1.148, 4.917, 12.236], [7.08, 2.704, 13.45], [1.291, 3.761, 11.033], [2.9, 7.514, 15.353], [9.422, 1.673, 15.598], [0.909, 6.197, 16.515], [6.653, 3.914, 16.056], [6.775, 3.168, 17.695], [2.013, 2.206, 11.151], [0.652, 6.545, 12.11], [9.686, 8.86, 17.958]]}, "structure_after_r2SCAN": {"cell_angstrom": [10.5, 10.5, 29.0], "elements": "Si Si Si O O Si O Si O O O O O Si O Si O Si O O O Si O O Si O O O O O Si Si Si O Si Si O Si O O O O Si O Si O O O O O Si Si O O O Si Si O O O Si O O Si O O O O O O O O O O Hf O Hf Hf Hf O O Hf O O O O O O Hf Hf O Hf Hf O O Hf Hf O O Hf Hf Hf O O O Hf O Hf O Hf Hf O O O O O Hf O O Hf O O O O O O O O O O Hf O O O O O Hf O O Hf O O O Hf O O Hg Al Al O O O O Al Al O Hg O Al O O Al O", "tags": "0111111110000101010111011111001000110011111001111100000000010000100101112111222211211221122121221212212121112212111211221111212112112221212222211111111111111111111", "positions_angstrom": [[6.223, 4.49, 6.729], [6.133, 4.337, 9.809], [8.449, 2.562, 10.814], [4.103, 8.624, 12.724], [-0.135, 7.998, 11.069], [3.757, 7.458, 11.724], [1.097, 4.746, 9.585], [1.43, 8.68, 15.786], [4.602, 7.619, 10.354], [4.187, 0.811, 6.079], [7.568, 8.087, 6.18], [6.368, 3.982, 8.257], [7.666, 4.291, 5.981], [6.93, 7.709, 15.826], [9.73, 7.758, 7.662], [2.714, 0.98, 11.455], [4.166, 2.169, 8.273], [7.359, 9.337, 12.189], [9.373, 4.705, 7.916], [8.328, 2.318, 12.403], [3.231, 0.936, 13.013], [4.04, 2.086, 13.815], [4.89, 8.663, 6.534], [5.699, 1.858, 13.773], [9.504, 8.541, 14.111], [6.528, 5.834, 10.092], [7.032, 7.965, 11.365], [7.072, 10.446, 11.024], [3.679, 10.112, 8.372], [10.27, 10.38, 7.389], [7.509, 0.156, 9.486], [9.988, 9.17, 8.403], [6.169, 7.696, 6.989], [6.127, 0.39, 8.554], [6.182, 7.372, 10.119], [4.633, 4.54, 12.216], [9.416, 6.224, 5.632], [9.2, 7.764, 6.127], [9.84, 3.343, 10.406], [2.166, 7.56, 11.275], [8.244, 8.228, 15.055], [0.154, 9.352, 14.999], [1.192, 8.782, 10.613], [8.571, 9.499, 9.08], [10.389, 3.931, 8.928], [7.31, 6.118, 16.122], [8.423, 1.483, 9.616], [7.223, 3.502, 10.559], [3.92, 5.969, 12.329], [4.755, 10.257, 15.404], [9.216, 4.729, 6.286], [3.746, 9.859, 6.752], [6.428, 7.874, 8.613], [5.076, 3.48, 6.124], [2.205, 9.547, 6.212], [0.645, 10.102, 6.056], [0.906, 2.618, 6.386], [0.977, 9.071, 9.023], [0.717, 1.18, 5.584], [4.751, 4.082, 10.632], [3.995, 2.358, 6.653], [5.842, 6.102, 6.691], [2.51, 2.918, 6.261], [4.596, 0.791, 9.035], [4.107, 0.895, 10.57], [0.59, 2.769, 8.007], [10.373, 3.712, 5.71], [1.77, 10.163, 11.235], [10.183, 8.895, 5.361], [10.288, 7.215, 13.652], [8.861, 9.368, 12.839], [6.087, 4.492, 12.875], [9.365, 5.781, 21.513], [4.683, 4.911, 15.735], [7.659, 5.729, 18.205], [2.33, 1.667, 17.735], [0.616, 1.646, 21.806], [5.865, 9.555, 22.903], [2.361, 4.308, 22.905], [5.865, 11.028, 21.514], [7.509, 3.618, 14.854], [9.373, 3.228, 19.215], [5.864, 3.056, 21.32], [0.609, 1.862, 19.666], [7.483, 9.667, 19.305], [4.113, 3.011, 23.278], [0.615, 3.016, 23.278], [4.209, 4.295, 19.007], [5.877, 2.961, 19.154], [9.365, 4.31, 22.906], [2.366, 11.031, 21.52], [9.286, 8.543, 19.209], [5.862, 4.307, 22.905], [6.765, 8.676, 17.156], [0.615, 8.264, 23.279], [9.368, 9.559, 22.907], [4.006, 11.091, 17.113], [2.365, 3.059, 21.32], [7.547, 0.7, 15.748], [4.114, 1.644, 21.805], [4.112, 6.893, 21.799], [7.776, 11.02, 17.68], [5.868, 8.305, 21.316], [4.032, 7.352, 19.76], [7.611, 3.012, 23.276], [0.54, 11.071, 18.071], [5.669, 6.556, 18.108], [2.408, 3.189, 19.175], [7.616, 8.262, 23.272], [0.614, 6.898, 21.802], [5.855, 8.352, 19.066], [0.611, 5.458, 23.332], [9.405, 4.588, 17.659], [0.652, 4.369, 19.512], [0.716, 9.67, 19.476], [4.113, 5.453, 23.326], [0.547, 5.815, 18.041], [0.724, 7.142, 19.608], [9.371, 3.061, 21.322], [2.366, 9.557, 22.905], [4.14, 9.576, 18.514], [3.712, 3.47, 13.038], [1.852, 9.709, 17.031], [7.634, 1.827, 19.54], [7.613, 5.454, 23.328], [7.648, 4.349, 19.642], [9.367, 11.031, 21.518], [7.586, 7.174, 19.705], [4.093, 1.928, 19.72], [5.864, 5.778, 21.513], [2.414, 8.49, 19.184], [2.16, 4.507, 17.486], [4.116, 8.26, 23.272], [2.364, 8.308, 21.318], [9.375, 8.31, 21.319], [9.435, 1.831, 17.673], [7.614, 6.893, 21.801], [3.584, 2.111, 15.381], [2.362, 5.781, 21.517], [7.614, 1.643, 21.805], [4.117, 10.701, 23.33], [7.613, 10.703, 23.331], [0.617, 10.707, 23.335], [4.016, 5.518, 17.447], [6.388, 9.702, 13.408], [2.637, 7.045, 17.756], [1.621, 2.989, 15.438], [6.284, 10.862, 14.673], [4.355, 8.761, 14.42], [9.298, 7.029, 17.923], [5.534, 7.653, 15.061], [5.709, 1.362, 17.717], [0.84, 5.075, 12.289], [7.001, 3.075, 13.278], [1.132, 3.884, 11.121], [2.721, 8.425, 14.919], [9.616, 3.477, 15.216], [0.971, 7.246, 16.474], [6.401, 4.604, 15.793], [6.476, 4.021, 17.467], [1.874, 2.326, 11.217], [0.498, 6.74, 12.155], [9.459, 9.821, 17.654]]}, "run_times": ["melt and quench of 2 cells with the learned potential PET-MAD, 64 runs (163 atoms): 2,232 to 5,127 s each on 4 vCPUs (AMD EPYC, Intel Xeon).", "r²SCAN relaxation, 123 runs (163 atoms): 96 to 1,731 s each on 16 vCPUs (AMD EPYC, Intel Xeon).", "HSE06 single point, 3 runs (163 atoms): 412 to 767 s each on 16 vCPUs (AMD EPYC, Intel Xeon)."]}